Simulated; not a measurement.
{"formula": "AgSbSe2", "space_group": "C2/c", "property": "effective masses", "method": {"name": "r²SCAN without spin–orbit coupling or phonons, as the bare bands' conductivity masses, averaged over each edge's carriers at 300 K", "program": "The DFT code and BoltzTraP2 26.3.1"}, "notes": ["A carrier's mass is the harmonic mean over directions.", "The distance to the next band is the least at one k-point, among the states within 0.1 eV of the edge.", "Coordinates of k are in the reciprocal axes of the conventional cell.", "The remaining notes are on the crystal's structure and ground state.", "r²SCAN puts Cu's and Ag's filled d levels too high, so such a compound's gap is typically 0.6 to 1.1 eV too narrow, and can close."], "caution": "Some of these results are doubtful; see the notes after them.", "values": {"electron_mass_mₑ": 0.2, "electron_masses_by_direction_mₑ": {"at 5° from a": 0.096, "along b": 0.25, "at 5° from the normal to the ab plane": 1.4}, "electron_density_of_states_mass_mₑ": 0.83, "effective_density_of_conduction_states_at_300_K_per_cm3": 1.9e+19, "conduction_bottom_at": "near k = (0.95, 0, −0.33)", "distance_to_the_next_conduction_band_eV": 0.0, "hole_mass_mₑ": 0.26, "hole_masses_by_direction_mₑ": {"at 13° from a": 0.14, "along b": 0.37, "at 13° from the normal to the ab plane": 0.69}, "hole_density_of_states_mass_mₑ": 0.76, "effective_density_of_valence_states_at_300_K_per_cm3": 1.7e+19, "valence_top_at": "near k = (0.9, 0, −0.43)", "distance_to_the_next_valence_band_eV": 0.16}, "structure": {"cell": {"a": 8.189, "b": 8.322, "c": 7.067, "beta": 124.55}, "sites": [["Ag", "4e", 0, 0.1171, 0.25], ["Sb", "4e", 0, 0.6097, 0.25], ["Se", "8f", 0.236, 0.3978, 0.2499]], "relaxed_in": "r²SCAN", "starting_structure": "a calculated one from the Alexandria database"}, "ground_state": {"method": "r²SCAN", "program": "dft", "energy_above_hull_meV_per_atom": 30, "magnetic_order": "none"}, "notes_on_the_results": {"notes": ["The valence band comes within 0.02 eV of its top at the zone-boundary point k = (0, 1, 0) too.", "The gap of these bands, 0.18 eV, is well under HSE06's with spin–orbit coupling, 0.40, so a light band's mass is probably too light.", "The remaining notes are on the crystal's structure and ground state.", "The crystal lies 30 meV per atom above another structure of this formula, one built by analogy in space group C2/c too but with its atoms arranged differently."], "on_the_method": {"known_error": "These bands' gap is far from HSE06's, which our tests don't cover, and a light band's mass can then be off by a factor of two or more."}}, "run_times": {"this_property": ["r²SCAN single point with band energies, 3 runs (8 atoms, 128 k-points): from 8 s (bands at 2 k-points) to 13 s (bands at 42 k-points) on 4 vCPUs (AMD EPYC), summing to 33 s.", "r²SCAN single point with band energies, 4 runs (8 atoms, 128 k-points): from 11 s (bands at 254 k-points) to 15 s (bands at 320 k-points) on 16 vCPUs (AMD EPYC), summing to 51 s.", "BoltzTraP2, band interpolation and Boltzmann transport (8 atoms, 5 bands, 602 irreducible k-points): 29 s on 4 vCPUs (AMD EPYC).", "Together these used 18 vCPU-minutes."]}}